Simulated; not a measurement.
{"formula": "Cu2V2O7", "space_group": "Fdd2", "property": "band gap", "method": {"name": "HSE06, without phonons or spin–orbit coupling", "program": "dft", "known_error": "In our tests on nine magnetic oxides of copper, HSE06's gap was always wider than the measured one, by 1.4 eV on average."}, "notes": ["HSE06's band edges were sought on its k-mesh, at points where the ground state's bands lie at or near their edges, and where its own levels pointed to a narrower gap. So a place that symmetry doesn't fix is usually taken from those bands, and is only rough.", "Excitations within a partly filled d shell can absorb light far below this gap.", "Coordinates of k are in the reciprocal axes of the conventional cell.", "The remaining notes are on the crystal's structure and ground state.", "A real form can lie above another if it is made at high pressure or temperature. DFT can also misrank two forms, as r²SCAN puts rutile above anatase, and hcp Co above bcc.", "r²SCAN can choose the wrong magnetic order, or give one to a crystal that really has none."], "caution": "The crystal's structure or ground state is in some doubt; see the notes after the results.", "structure": {"cell": {"a": 8.592, "b": 20.521, "c": 6.371}, "sites": [["Cu", "16b", 0.1185, 0.0851, 0], ["V", "16b", 0.0957, 0.3002, 0.7309], ["O", "8a", 0, 0, 0.3986], ["O", "16b", 0.0563, 0.248, 0.2714], ["O", "16b", 0.0586, 0.3563, 0.5279], ["O", "16b", 0.0988, 0.0883, 0.7035]], "relaxed_in": "r²SCAN", "starting_structure": "a measured one from the Crystallography Open Database"}, "values": {"band_gap_eV": 3.45, "gap_type": "indirect", "valence_top_at": "near k = (0, 0.22, 0.53)", "conduction_bottom_at": "Γ", "least_direct_gap_eV": 3.5, "least_direct_gap_at": "Γ", "sizes_of_the_largest_moments_within_atomic_spheres_μB": {"Cu": 0.75}}, "measured": ["Measured: band gap 2.13 eV (powder, diffuse reflectance).", "Measured: ordered moment 0.93 μB (for Cu, neutron diffraction).", "Measured: ordered moment 0.84 μB (for Cu, 5 K, neutron powder diffraction)."], "ground_state": {"method": "r²SCAN", "program": "dft", "energy_above_hull_meV_per_atom": 8, "band_gap_eV": 1.38, "magnetic_order": "antiferromagnetic"}, "notes_on_the_results": {"notes": ["The remaining notes are on the crystal's structure and ground state.", "The crystal lies 8 meV per atom above another structure of this formula, a measured one (COD 9009357) in space group C2/c."]}, "run_times": {"this_property": ["HSE06 single point with band energies (22 atoms, 32 k-points, bands at 4 k-points, spin-polarised): 4.4 min on 16 vCPUs (AMD EPYC)."]}}